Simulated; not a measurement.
{"material": "monolayer WS₂ on WSi₂(110)", "family": "contacts to monolayer semiconductors", "design": {"channel": "WS2", "contact": "WSi2", "face": null}, "system": "monolayer WS₂ on WSi₂(110)", "channel": "WS₂", "contact": "WSi₂", "contact_structure": "C11b", "contact_face": "(110)", "method": "One unstrained sheet on a slab of the contact, relaxed in r²SCAN+rVV10 by our DFT code, with 0.1 eV of Gaussian smearing, from a structure that the learned potential PET-MAD had chosen and relaxed. The free sheet's HSE06 band edges, with spin–orbit shifts from r²SCAN in VASP, are placed by the electrostatic potential at the sheet's innermost atoms. The values are the cells' weighted mean.", "check_against_measurements": {"summary": "Against published spectra of 18 monolayers on clean conductors (such as those of Bruix et al.), hole barriers were 0.20 eV off (root mean square, and 0.64 at worst), and the change from one channel to another 0.13 eV off, while three monolayer transistors' electron barriers (Xing et al. and Liu et al.) were 0.16 to 0.63 eV under the calculated ones. The change from one contact to another is much less sure: in those spectra it was 0.23 eV off, no better than predicting no change (0.20), and in devices, mostly of thicker flakes that were calculated as one sheet, it was 0.34 eV off against 0.42, a gain that rests on one laboratory's series, with only 5 of 14 large calculated changes measured at half their size or more. One more measured contact gave no result, as its relaxation didn't settle. A later comparison, with one spectrum each of MoSSe, WSSe, PtTe₂, phosphorene, arsenene and PbI₂ (such as that of Sakano et al.), was worse: their hole barriers were 0.38 eV off (0.73 for phosphorene), and a change of channel 0.41 eV, against 0.73 for predicting none. Beyond those, only the dichalcogenides of Mo and W, PtSe₂, InSe and GaSe were compared. The other properties, the metallic compounds and most of the other contacts weren't.", "properties": {"electron barrier": {"bar": "missed, with an error of 0.23 eV in a change of contact in spectra, against 0.20 for predicting no change, though it met the bar in devices and, over all the spectra, for a change of channel", "least_change_taken_as_resolved": "0.45 eV"}, "hole barrier": {"bar": "missed, with an error of 0.23 eV in a change of contact in spectra, against 0.20 for predicting no change, though it met the bar in devices and, over all the spectra, for a change of channel", "least_change_taken_as_resolved": "0.45 eV"}}, "failed": {"a barrier's change between two contacts, against spectra": "an error in a change of 0.23 eV, against a bar of 0.40 and 0.20 for predicting no change, though it beat that against devices"}}, "limits": "This is an ideal, clean and static contact to an undoped sheet, unlike a metal that is evaporated straight onto one. The free sheet's edges are moved rigidly, which leaves out the contact's screening of the gap and the mixing of their states. Barriers read from transistors can be far lower. Only pure Fe, Co and Ni have spin, and no charge density wave is looked for, though a contact's free top layer can relax into one. The sheet can shift one thin slab's work function by up to about 0.3 eV.", "caution": "Some of these results are doubtful; see the notes after them.", "definitions": "The electron barrier is the sheet's conduction edge less the Fermi level, and the hole barrier the Fermi level less its valence edge. The spacing is between the two facing planes of atoms. The work of separation parts the two without letting either relax.", "free_sheet": {"structure": "2H", "lattice_A": [3.17, 3.17], "ionisation_energy_eV": 5.89, "electron_affinity_eV": 3.823}, "values": {"electron_barrier_eV": 0.525, "hole_barrier_eV": 1.541, "work_function_of_slab_underside_eV": 4.336, "vacuum_level_change_on_adding_sheet_eV": 0.028, "rigid_work_of_separation_J_per_m2": 0.618, "spacing_between_outer_planes_A": 2.859}, "cells": [{"contact_thickness": "4 planes", "contact_strains": [0.0232, 0.0158], "area_A2": 165.3, "weight": 0.5, "values": {"electron_barrier_eV": 0.527, "hole_barrier_eV": 1.539, "work_function_of_slab_underside_eV": 4.408, "vacuum_level_change_on_adding_sheet_eV": -0.032, "rigid_work_of_separation_J_per_m2": 0.493, "spacing_between_outer_planes_A": 3.052}, "largest_force_eV_per_A": 0.009, "structure_from_learned_potential": {"cell_A": [[-11.093, 8.235, 0.0], [-1.585, -13.725, 0.0], [0.0, 0.0, 26.696]], "symbols": ["W", "S", "S", "W", "S", "S", "W", "S", "S", "W", "S", "S", "W", "S", "S", "W", "S", "S", "W", "S", "S", "W", "S", "S", "W", "S", "S", "W", "S", "S", "W", "S", "S", "W", "S", "S", "W", "S", "S", "W", "S", "S", "W", "S", "S", "W", "S", "S", "W", "S", "S", "W", "S", "S", "W", "S", "S", "W", "W", "W", "W", "W", "W", "W", "W", "W", "Si", "Si", "Si", "Si", "Si", "Si", "Si", "Si", "Si", "Si", "Si", "Si", "Si", "Si", "Si", "Si", "Si", "Si", "W", "W", "W", "W", "W", "W", "W", "W", "W", "Si", "Si", "Si", "Si", "Si", "Si", "Si", "Si", "Si", "Si", "Si", "Si", "Si", "Si", "Si", "Si", "Si", "Si", "W", "W", "W", "W", "W", "W", "W", "W", "W", "Si", "Si", "Si", "Si", "Si", "Si", "Si", "Si", "Si", "Si", "Si", "Si", "Si", "Si", "Si", "Si", "Si", "Si", "W", "W", "W", "W", "W", "W", "W", "W", "W", "Si", "Si", "Si", "Si", "Si", "Si", "Si", "Si", "Si", "Si", "Si", "Si", "Si", "Si", "Si", "Si", "Si", "Si"], "positions_A": [[-16.424, -11.285, 18.114], [-16.418, -9.448, 19.67], [-16.405, -9.466, 16.564], [-18.013, -8.551, 18.092], [-18.002, -6.711, 19.644], [-17.955, -6.757, 16.484], [-19.586, -5.824, 18.068], [-19.605, -3.999, 19.64], [-19.675, -4.028, 16.466], [-11.711, -14.059, 18.092], [-11.675, -12.231, 19.671], [-11.698, -12.239, 16.561], [-13.262, -11.308, 18.11], [-13.25, -9.472, 19.658], [-13.251, -9.546, 16.427], [-14.817, -8.567, 18.088], [-14.868, -6.72, 19.665], [-14.828, -6.724, 16.566], [-16.434, -5.776, 18.068], [-16.456, -3.961, 19.642], [-16.436, -3.901, 16.477], [-18.046, -3.076, 18.061], [-18.01, -1.248, 19.662], [-18.029, -1.204, 16.566], [-19.606, -0.317, 18.137], [-19.586, 1.53, 19.673], [-19.616, 1.481, 16.549], [-10.1, -11.31, 18.091], [-10.116, -9.48, 19.672], [-10.076, -9.462, 16.55], [-11.69, -8.567, 18.072], [-11.676, -6.743, 19.676], [-11.701, -6.7, 16.551], [-13.266, -5.806, 18.136], [-13.268, -3.954, 19.673], [-13.264, -3.996, 16.547], [-14.855, -3.052, 18.093], [-14.87, -1.22, 19.667], [-14.861, -1.204, 16.56], [-16.434, -0.278, 18.088], [-16.438, 1.532, 19.657], [-16.361, 1.562, 16.428], [-17.999, 2.428, 18.064], [-18.002, 4.244, 19.668], [-18.045, 4.274, 16.538], [-10.099, -5.808, 18.107], [-10.121, -3.971, 19.678], [-10.079, -3.966, 16.56], [-11.695, -3.039, 18.077], [-11.696, -1.235, 19.661], [-11.753, -1.195, 16.426], [-13.276, -0.307, 18.11], [-13.265, 1.517, 19.696], [-13.265, 1.52, 16.577], [-8.516, -3.062, 18.137], [-8.504, -1.217, 19.669], [-8.534, -1.256, 16.571], [-7.406, 5.502, 13.669], [-7.87, 0.955, 13.702], [-3.69, 2.691, 13.697], [-8.438, -3.68, 13.665], [-4.269, -1.803, 13.687], [0.015, 0.004, 13.667], [-4.805, -6.452, 13.769], [-0.539, -4.502, 13.779], [-0.999, -9.18, 13.782], [-10.043, 5.817, 13.711], [-10.585, 1.265, 13.828], [-6.349, 3.096, 13.72], [-11.094, -3.379, 13.723], [-6.899, -1.526, 13.724], [-2.648, 0.269, 13.714], [-7.417, -6.087, 13.703], [-3.215, -4.285, 13.79], [-3.718, -8.868, 13.802], [-1.58, -2.091, 13.748], [-2.074, -6.719, 13.88], [-8.968, 3.347, 13.735], [-2.622, -11.267, 13.73], [-9.461, -1.203, 13.741], [-5.269, 0.606, 13.698], [-10.017, -5.782, 13.707], [-5.782, -3.968, 13.748], [-6.325, -8.598, 13.742], [-8.716, -5.947, 11.489], [-7.66, 3.202, 11.489], [-5.018, -8.692, 11.489], [-8.188, -1.372, 11.489], [-3.962, 0.458, 11.489], [-1.321, -11.437, 11.489], [-4.49, -4.117, 11.489], [-0.264, -2.287, 11.489], [-11.886, 1.372, 11.489], [-11.369, -5.641, 11.533], [-10.312, 3.509, 11.533], [-7.671, -8.386, 11.533], [-10.841, -1.066, 11.533], [-6.614, 0.764, 11.533], [-3.973, -11.131, 11.533], [-7.143, -3.811, 11.533], [-2.917, -1.981, 11.533], [-3.445, -6.556, 11.533], [-1.309, 0.151, 11.533], [-1.838, -4.424, 11.533], [-8.705, 5.641, 11.533], [-2.366, -8.998, 11.533], [-9.233, 1.066, 11.533], [-5.007, 2.896, 11.533], [-9.761, -3.509, 11.533], [-5.535, -1.679, 11.533], [-6.064, -6.254, 11.533], [-8.452, -3.66, 9.308], [-7.396, 5.49, 9.308], [-4.754, -6.405, 9.308], [-7.924, 0.915, 9.308], [-3.698, 2.745, 9.308], [-1.056, -9.15, 9.308], [-4.226, -1.83, 9.308], [0.0, 0.0, 9.308], [-0.528, -4.575, 9.308], [-11.105, -3.354, 9.249], [-10.048, 5.796, 9.249], [-7.407, -6.098, 9.249], [-10.576, 1.221, 9.249], [-6.35, 3.051, 9.249], [-3.709, -8.843, 9.249], [-6.879, -1.524, 9.249], [-2.653, 0.306, 9.249], [-3.181, -4.268, 9.249], [-2.63, -11.286, 9.249], [-1.574, -2.136, 9.249], [-10.026, -5.796, 9.249], [-2.102, -6.711, 9.249], [-8.969, 3.354, 9.249], [-6.328, -8.541, 9.249], [-9.497, -1.221, 9.249], [-5.271, 0.609, 9.249], [-5.8, -3.966, 9.249], [-8.188, -1.372, 7.129], [-8.716, -5.947, 7.129], [-4.49, -4.117, 7.129], [-7.66, 3.202, 7.129], [-5.018, -8.692, 7.129], [-0.792, -6.862, 7.129], [-3.962, 0.458, 7.129], [-1.321, -11.437, 7.129], [-0.264, -2.287, 7.129], [-10.841, -1.066, 7.0], [-11.369, -5.641, 7.0], [-7.143, -3.811, 7.0], [-10.312, 3.509, 7.0], [-7.671, -8.386, 7.0], [-3.445, -6.556, 7.0], [-6.614, 0.764, 7.0], [-3.973, -11.131, 7.0], [-2.917, -1.981, 7.0], [-2.366, -8.998, 7.0], [-1.309, 0.151, 7.0], [-9.761, -3.509, 7.0], [-1.838, -4.424, 7.0], [-8.705, 5.641, 7.0], [-6.064, -6.254, 7.0], [-9.233, 1.066, 7.0], [-5.007, 2.896, 7.0], [-5.535, -1.679, 7.0]]}, "structure_after_dft": {"cell_A": [[-11.093, 8.235, 0.0], [-1.585, -13.725, 0.0], [0.0, 0.0, 26.696]], "symbols": ["W", "S", "S", "W", "S", "S", "W", "S", "S", "W", "S", "S", "W", "S", "S", "W", "S", "S", "W", "S", "S", "W", "S", "S", "W", "S", "S", "W", "S", "S", "W", "S", "S", "W", "S", "S", "W", "S", "S", "W", "S", "S", "W", "S", "S", "W", "S", "S", "W", "S", "S", "W", "S", "S", "W", "S", "S", "W", "W", "W", "W", "W", "W", "W", "W", "W", "Si", "Si", "Si", "Si", "Si", "Si", "Si", "Si", "Si", "Si", "Si", "Si", "Si", "Si", "Si", "Si", "Si", "Si", "W", "W", "W", "W", "W", "W", "W", "W", "W", "Si", "Si", "Si", "Si", "Si", "Si", "Si", "Si", "Si", "Si", "Si", "Si", "Si", "Si", "Si", "Si", "Si", "Si", "W", "W", "W", "W", "W", "W", "W", "W", "W", "Si", "Si", "Si", "Si", "Si", "Si", "Si", "Si", "Si", "Si", "Si", "Si", "Si", "Si", "Si", "Si", "Si", "Si", "W", "W", "W", "W", "W", "W", "W", "W", "W", "Si", "Si", "Si", "Si", "Si", "Si", "Si", "Si", "Si", "Si", "Si", "Si", "Si", "Si", "Si", "Si", "Si", "Si"], "positions_A": [[-16.528, -11.261, 18.293], [-16.524, -9.427, 19.85], [-16.515, -9.442, 16.739], [-18.11, -8.527, 18.275], [-18.107, -6.693, 19.827], [-18.096, -6.714, 16.686], [-19.706, -5.792, 18.274], [-19.706, -3.96, 19.828], [-19.744, -3.985, 16.677], [-11.791, -14.023, 18.285], [-11.779, -12.191, 19.848], [-11.782, -12.201, 16.728], [-13.362, -11.274, 18.283], [-13.358, -9.442, 19.835], [-13.353, -9.48, 16.657], [-14.935, -8.532, 18.273], [-14.966, -6.693, 19.839], [-14.941, -6.691, 16.721], [-16.534, -5.76, 18.26], [-16.553, -3.942, 19.834], [-16.525, -3.897, 16.69], [-18.131, -3.039, 18.258], [-18.109, -1.214, 19.837], [-18.131, -1.193, 16.723], [-19.706, -0.291, 18.306], [-19.689, 1.549, 19.853], [-19.716, 1.516, 16.736], [-10.199, -11.275, 18.279], [-10.209, -9.444, 19.849], [-10.19, -9.434, 16.73], [-11.787, -8.528, 18.267], [-11.782, -6.702, 19.852], [-11.788, -6.668, 16.729], [-13.369, -5.774, 18.303], [-13.365, -3.938, 19.859], [-13.376, -3.954, 16.739], [-14.954, -3.024, 18.299], [-14.962, -1.188, 19.851], [-14.942, -1.198, 16.734], [-16.531, -0.273, 18.264], [-16.537, 1.548, 19.83], [-16.491, 1.562, 16.652], [-18.111, 2.452, 18.255], [-18.11, 4.275, 19.836], [-18.139, 4.296, 16.705], [-10.193, -5.78, 18.295], [-10.208, -3.944, 19.852], [-10.19, -3.944, 16.727], [-11.79, -3.022, 18.273], [-11.789, -1.206, 19.843], [-11.807, -1.188, 16.658], [-13.366, -0.284, 18.288], [-13.361, 1.544, 19.857], [-13.367, 1.541, 16.736], [-8.615, -3.029, 18.303], [-8.609, -1.198, 19.86], [-8.626, -1.216, 16.748], [-7.4, 5.502, 13.554], [-7.907, 0.945, 13.588], [-3.703, 2.711, 13.581], [-8.441, -3.662, 13.562], [-4.236, -1.82, 13.567], [0.01, -0.003, 13.555], [-4.781, -6.432, 13.619], [-0.538, -4.54, 13.616], [-1.036, -9.163, 13.632], [-10.075, 5.811, 13.668], [-10.625, 1.254, 13.744], [-6.384, 3.094, 13.68], [-11.14, -3.371, 13.694], [-6.93, -1.511, 13.691], [-2.683, 0.283, 13.676], [-7.451, -6.083, 13.666], [-3.242, -4.268, 13.715], [-3.764, -8.858, 13.725], [-1.541, -2.107, 13.685], [-2.043, -6.719, 13.761], [-8.935, 3.357, 13.688], [-2.583, -11.291, 13.692], [-9.432, -1.214, 13.703], [-5.246, 0.585, 13.653], [-9.983, -5.784, 13.679], [-5.747, -3.975, 13.697], [-6.294, -8.595, 13.7], [-8.716, -5.947, 11.413], [-7.66, 3.202, 11.413], [-5.018, -8.692, 11.413], [-8.188, -1.372, 11.413], [-3.962, 0.458, 11.413], [-1.321, -11.437, 11.413], [-4.49, -4.117, 11.413], [-0.264, -2.287, 11.413], [-11.886, 1.372, 11.413], [-11.369, -5.641, 11.446], [-10.312, 3.509, 11.446], [-7.671, -8.386, 11.446], [-10.841, -1.066, 11.446], [-6.614, 0.764, 11.446], [-3.973, -11.131, 11.446], [-7.143, -3.811, 11.446], [-2.917, -1.981, 11.446], [-3.445, -6.556, 11.446], [-1.309, 0.151, 11.446], [-1.838, -4.424, 11.446], [-8.705, 5.641, 11.446], [-2.366, -8.998, 11.446], [-9.233, 1.066, 11.446], [-5.007, 2.896, 11.446], [-9.761, -3.509, 11.446], [-5.535, -1.679, 11.446], [-6.064, -6.254, 11.446], [-8.452, -3.66, 9.193], [-7.396, 5.49, 9.193], [-4.754, -6.405, 9.193], [-7.924, 0.915, 9.193], [-3.698, 2.745, 9.193], [-1.056, -9.15, 9.193], [-4.226, -1.83, 9.193], [0.0, 0.0, 9.193], [-0.528, -4.575, 9.193], [-11.105, -3.354, 9.162], [-10.048, 5.796, 9.162], [-7.407, -6.098, 9.162], [-10.576, 1.221, 9.162], [-6.35, 3.051, 9.162], [-3.709, -8.843, 9.162], [-6.879, -1.524, 9.162], [-2.653, 0.306, 9.162], [-3.181, -4.268, 9.162], [-2.63, -11.286, 9.162], [-1.574, -2.136, 9.162], [-10.026, -5.796, 9.162], [-2.102, -6.711, 9.162], [-8.969, 3.354, 9.162], [-6.328, -8.541, 9.162], [-9.497, -1.221, 9.162], [-5.271, 0.609, 9.162], [-5.8, -3.966, 9.162], [-8.188, -1.372, 7.046], [-8.716, -5.947, 7.046], [-4.49, -4.117, 7.046], [-7.66, 3.202, 7.046], [-5.018, -8.692, 7.046], [-0.792, -6.862, 7.046], [-3.962, 0.458, 7.046], [-1.321, -11.437, 7.046], [-0.264, -2.287, 7.046], [-10.841, -1.066, 6.895], [-11.369, -5.641, 6.895], [-7.143, -3.811, 6.895], [-10.312, 3.509, 6.895], [-7.671, -8.386, 6.895], [-3.445, -6.556, 6.895], [-6.614, 0.764, 6.895], [-3.973, -11.131, 6.895], [-2.917, -1.981, 6.895], [-2.366, -8.998, 6.895], [-1.309, 0.151, 6.895], [-9.761, -3.509, 6.895], [-1.838, -4.424, 6.895], [-8.705, 5.641, 6.895], [-6.064, -6.254, 6.895], [-9.233, 1.066, 6.895], [-5.007, 2.896, 6.895], [-5.535, -1.679, 6.895]]}}, {"contact_thickness": "5 planes", "contact_strains": [0.0232, 0.0158], "area_A2": 165.3, "weight": 0.5, "values": {"electron_barrier_eV": 0.523, "hole_barrier_eV": 1.543, "work_function_of_slab_underside_eV": 4.264, "vacuum_level_change_on_adding_sheet_eV": 0.088, "rigid_work_of_separation_J_per_m2": 0.744, "spacing_between_outer_planes_A": 2.665}, "largest_force_eV_per_A": 0.036, "structure_from_learned_potential": {"cell_A": [[-11.093, 8.235, 0.0], [-1.585, -13.725, 0.0], [0.0, 0.0, 28.979]], "symbols": ["W", "S", "S", "W", "S", "S", "W", "S", "S", "W", "S", "S", "W", "S", "S", "W", "S", "S", "W", "S", "S", "W", "S", "S", "W", "S", "S", "W", "S", "S", "W", "S", "S", "W", "S", "S", "W", "S", "S", "W", "S", "S", "W", "S", "S", "W", "S", "S", "W", "S", "S", "W", "S", "S", "W", "S", "S", "W", "W", "W", "W", "W", "W", "W", "W", "W", "Si", "Si", "Si", "Si", "Si", "Si", "Si", "Si", "Si", "Si", "Si", "Si", "Si", "Si", "Si", "Si", "Si", "Si", "W", "W", "W", "W", "W", "W", "W", "W", "W", "Si", "Si", "Si", "Si", "Si", "Si", "Si", "Si", "Si", "Si", "Si", "Si", "Si", "Si", "Si", "Si", "Si", "Si", "W", "W", "W", "W", "W", "W", "W", "W", "W", "Si", "Si", "Si", "Si", "Si", "Si", "Si", "Si", "Si", "Si", "Si", "Si", "Si", "Si", "Si", "Si", "Si", "Si", "W", "W", "W", "W", "W", "W", "W", "W", "W", "Si", "Si", "Si", "Si", "Si", "Si", "Si", "Si", "Si", "Si", "Si", "Si", "Si", "Si", "Si", "Si", "Si", "Si", "W", "W", "W", "W", "W", "W", "W", "W", "W", "Si", "Si", "Si", "Si", "Si", "Si", "Si", "Si", "Si", "Si", "Si", "Si", "Si", "Si", "Si", "Si", "Si", "Si"], "positions_A": [[-8.378, -9.323, 20.392], [-8.373, -7.488, 21.946], [-8.425, -7.55, 18.755], [-9.953, -6.584, 20.38], [-9.987, -4.737, 21.95], [-9.935, -4.739, 18.842], [-11.554, -3.81, 20.343], [-11.554, -1.999, 21.946], [-11.584, -1.929, 18.784], [-3.59, -12.068, 20.365], [-3.638, -10.23, 21.944], [-3.634, -10.224, 18.837], [-5.212, -9.28, 20.371], [-5.233, -7.468, 21.95], [-5.186, -7.414, 18.781], [-6.809, -6.58, 20.353], [-6.783, -4.751, 21.955], [-6.801, -4.711, 18.855], [-8.378, -3.821, 20.423], [-8.368, -1.969, 21.951], [-8.389, -2.022, 18.838], [-9.981, -1.076, 20.38], [-9.987, 0.748, 21.966], [-9.979, 0.775, 18.854], [-11.563, 1.695, 20.389], [-11.555, 3.505, 21.963], [-11.561, 3.521, 18.726], [-2.052, -9.303, 20.402], [-2.045, -7.47, 21.975], [-2.05, -7.46, 18.858], [-3.627, -6.547, 20.412], [-3.626, -4.71, 21.969], [-3.615, -4.722, 18.855], [-5.199, -3.792, 20.386], [-5.212, -1.97, 21.95], [-5.133, -1.972, 18.765], [-6.778, -1.073, 20.346], [-6.791, 0.734, 21.949], [-6.862, 0.763, 18.778], [-8.395, 1.666, 20.417], [-8.38, 3.499, 21.978], [-8.397, 3.48, 18.865], [-9.976, 4.4, 20.396], [-9.948, 6.238, 21.966], [-9.961, 6.216, 18.852], [-2.026, -3.812, 20.393], [-2.028, -1.982, 21.976], [-2.022, -1.984, 18.856], [-3.611, -1.064, 20.403], [-3.612, 0.775, 21.947], [-3.61, 0.762, 18.846], [-5.228, 1.66, 20.373], [-5.198, 3.492, 21.944], [-5.197, 3.484, 18.828], [-0.438, -1.081, 20.399], [-0.431, 0.765, 21.938], [-0.408, 0.686, 18.739], [-7.364, 5.545, 15.97], [-7.869, 0.902, 15.941], [-3.699, 2.756, 15.911], [-8.456, -3.647, 15.91], [-4.277, -1.854, 15.957], [-0.03, 0.059, 15.979], [-4.768, -6.448, 15.946], [-0.515, -4.59, 16.057], [-1.022, -9.182, 15.937], [-10.069, 5.837, 16.091], [-10.573, 1.201, 16.047], [-6.363, 3.079, 16.017], [-11.097, -3.367, 15.968], [-6.887, -1.528, 15.966], [-2.681, 0.28, 16.009], [-7.414, -6.053, 15.982], [-3.205, -4.274, 16.045], [-3.708, -8.859, 15.993], [-1.561, -2.127, 16.103], [-2.089, -6.734, 16.04], [-8.93, 3.359, 16.057], [-2.634, -11.25, 15.986], [-9.474, -1.184, 15.981], [-5.245, 0.619, 15.99], [-10.026, -5.78, 16.006], [-5.788, -4.006, 16.003], [-6.324, -8.569, 15.974], [-8.716, -5.947, 13.742], [-7.66, 3.202, 13.742], [-5.018, -8.692, 13.742], [-8.188, -1.372, 13.742], [-3.962, 0.458, 13.742], [-1.321, -11.437, 13.742], [-4.49, -4.117, 13.742], [-0.264, -2.287, 13.742], [-11.886, 1.372, 13.742], [-11.369, -5.641, 13.791], [-10.312, 3.509, 13.791], [-7.671, -8.386, 13.791], [-10.841, -1.066, 13.791], [-6.614, 0.764, 13.791], [-3.973, -11.131, 13.791], [-7.143, -3.811, 13.791], [-2.917, -1.981, 13.791], [-3.445, -6.556, 13.791], [-1.309, 0.151, 13.791], [-1.838, -4.424, 13.791], [-8.705, 5.641, 13.791], [-2.366, -8.998, 13.791], [-9.233, 1.066, 13.791], [-5.007, 2.896, 13.791], [-9.761, -3.509, 13.791], [-5.535, -1.679, 13.791], [-6.064, -6.254, 13.791], [-8.452, -3.66, 11.532], [-7.396, 5.49, 11.532], [-4.754, -6.405, 11.532], [-7.924, 0.915, 11.532], [-3.698, 2.745, 11.532], [-1.056, -9.15, 11.532], [-4.226, -1.83, 11.532], [0.0, 0.0, 11.532], [-0.528, -4.575, 11.532], [-11.105, -3.354, 11.519], [-10.048, 5.796, 11.519], [-7.407, -6.098, 11.519], [-10.576, 1.221, 11.519], [-6.35, 3.051, 11.519], [-3.709, -8.843, 11.519], [-6.879, -1.524, 11.519], [-2.653, 0.306, 11.519], [-3.181, -4.268, 11.519], [-2.63, -11.286, 11.519], [-1.574, -2.136, 11.519], [-10.026, -5.796, 11.519], [-2.102, -6.711, 11.519], [-8.969, 3.354, 11.519], [-6.328, -8.541, 11.519], [-9.497, -1.221, 11.519], [-5.271, 0.609, 11.519], [-5.8, -3.966, 11.519], [-8.188, -1.372, 9.315], [-8.716, -5.947, 9.315], [-4.49, -4.117, 9.315], [-7.66, 3.202, 9.315], [-5.018, -8.692, 9.315], [-0.792, -6.862, 9.315], [-3.962, 0.458, 9.315], [-1.321, -11.437, 9.315], [-0.264, -2.287, 9.315], [-10.841, -1.066, 9.258], [-11.369, -5.641, 9.258], [-7.143, -3.811, 9.258], [-10.312, 3.509, 9.258], [-7.671, -8.386, 9.258], [-3.445, -6.556, 9.258], [-6.614, 0.764, 9.258], [-3.973, -11.131, 9.258], [-2.917, -1.981, 9.258], [-2.366, -8.998, 9.258], [-1.309, 0.151, 9.258], [-9.761, -3.509, 9.258], [-1.838, -4.424, 9.258], [-8.705, 5.641, 9.258], [-6.064, -6.254, 9.258], [-9.233, 1.066, 9.258], [-5.007, 2.896, 9.258], [-5.535, -1.679, 9.258], [-7.924, 0.915, 7.14], [-8.452, -3.66, 7.14], [-4.226, -1.83, 7.14], [-7.396, 5.49, 7.14], [-4.754, -6.405, 7.14], [-0.528, -4.575, 7.14], [-3.698, 2.745, 7.14], [-1.056, -9.15, 7.14], [0.0, 0.0, 7.14], [-10.576, 1.221, 7.0], [-11.105, -3.354, 7.0], [-6.879, -1.524, 7.0], [-10.048, 5.796, 7.0], [-7.407, -6.098, 7.0], [-3.181, -4.268, 7.0], [-6.35, 3.051, 7.0], [-3.709, -8.843, 7.0], [-2.653, 0.306, 7.0], [-2.102, -6.711, 7.0], [-2.63, -11.286, 7.0], [-9.497, -1.221, 7.0], [-1.574, -2.136, 7.0], [-10.026, -5.796, 7.0], [-5.8, -3.966, 7.0], [-8.969, 3.354, 7.0], [-6.328, -8.541, 7.0], [-5.271, 0.609, 7.0]]}, "structure_after_dft": {"cell_A": [[-11.093, 8.235, 0.0], [-1.585, -13.725, 0.0], [0.0, 0.0, 28.979]], "symbols": ["W", "S", "S", "W", "S", "S", "W", "S", "S", "W", "S", "S", "W", "S", "S", "W", "S", "S", "W", "S", "S", "W", "S", "S", "W", "S", "S", "W", "S", "S", "W", "S", "S", "W", "S", "S", "W", "S", "S", "W", "S", "S", "W", "S", "S", "W", "S", "S", "W", "S", "S", "W", "S", "S", "W", "S", "S", "W", "W", "W", "W", "W", "W", "W", "W", "W", "Si", "Si", "Si", "Si", "Si", "Si", "Si", "Si", "Si", "Si", "Si", "Si", "Si", "Si", "Si", "Si", "Si", "Si", "W", "W", "W", "W", "W", "W", "W", "W", "W", "Si", "Si", "Si", "Si", "Si", "Si", "Si", "Si", "Si", "Si", "Si", "Si", "Si", "Si", "Si", "Si", "Si", "Si", "W", "W", "W", "W", "W", "W", "W", "W", "W", "Si", "Si", "Si", "Si", "Si", "Si", "Si", "Si", "Si", "Si", "Si", "Si", "Si", "Si", "Si", "Si", "Si", "Si", "W", "W", "W", "W", "W", "W", "W", "W", "W", "Si", "Si", "Si", "Si", "Si", "Si", "Si", "Si", "Si", "Si", "Si", "Si", "Si", "Si", "Si", "Si", "Si", "Si", "W", "W", "W", "W", "W", "W", "W", "W", "W", "Si", "Si", "Si", "Si", "Si", "Si", "Si", "Si", "Si", "Si", "Si", "Si", "Si", "Si", "Si", "Si", "Si", "Si"], "positions_A": [[-8.46, -9.247, 20.284], [-8.424, -7.388, 21.791], [-8.528, -7.507, 18.594], [-10.023, -6.484, 20.266], [-10.058, -4.618, 21.815], [-10.019, -4.63, 18.727], [-11.631, -3.69, 20.21], [-11.64, -1.883, 21.807], [-11.706, -1.734, 18.611], [-3.656, -11.95, 20.267], [-3.737, -10.11, 21.828], [-3.707, -10.098, 18.726], [-5.29, -9.16, 20.241], [-5.332, -7.355, 21.812], [-5.196, -7.232, 18.599], [-6.87, -6.47, 20.19], [-6.86, -4.653, 21.809], [-6.859, -4.584, 18.721], [-8.452, -3.708, 20.295], [-8.432, -1.863, 21.821], [-8.477, -1.909, 18.73], [-10.06, -0.955, 20.272], [-10.055, 0.825, 21.9], [-10.089, 0.905, 18.788], [-11.642, 1.81, 20.361], [-11.614, 3.61, 21.951], [-11.622, 3.615, 18.712], [-2.146, -9.158, 20.306], [-2.139, -7.365, 21.925], [-2.133, -7.294, 18.816], [-3.699, -6.404, 20.36], [-3.721, -4.575, 21.918], [-3.627, -4.587, 18.812], [-5.252, -3.68, 20.279], [-5.287, -1.848, 21.813], [-5.121, -1.872, 18.613], [-6.858, -0.966, 20.202], [-6.855, 0.821, 21.81], [-7.017, 0.864, 18.599], [-8.486, 1.765, 20.343], [-8.423, 3.59, 21.916], [-8.512, 3.563, 18.808], [-10.041, 4.496, 20.371], [-9.981, 6.362, 21.902], [-10.032, 6.279, 18.796], [-2.077, -3.697, 20.376], [-2.09, -1.845, 21.924], [-2.059, -1.9, 18.811], [-3.652, -0.939, 20.32], [-3.676, 0.907, 21.849], [-3.65, 0.86, 18.755], [-5.289, 1.744, 20.253], [-5.255, 3.581, 21.81], [-5.276, 3.564, 18.705], [-0.484, -0.983, 20.339], [-0.484, 0.895, 21.822], [-0.448, 0.743, 18.61], [-7.372, 5.58, 16.026], [-7.838, 0.913, 16.039], [-3.7, 2.77, 15.925], [-8.454, -3.668, 15.914], [-4.303, -1.856, 16.036], [-0.043, 0.078, 16.024], [-4.796, -6.495, 16.033], [-0.526, -4.588, 16.087], [-1.0, -9.219, 16.023], [-10.083, 5.856, 16.162], [-10.574, 1.218, 16.145], [-6.378, 3.12, 16.066], [-11.077, -3.398, 15.986], [-6.913, -1.551, 15.998], [-2.707, 0.278, 16.049], [-7.414, -6.033, 16.0], [-3.244, -4.304, 16.153], [-3.702, -8.87, 16.031], [-1.556, -2.136, 16.15], [-2.055, -6.768, 16.141], [-8.907, 3.376, 16.163], [-2.646, -11.239, 15.998], [-9.433, -1.176, 16.034], [-5.221, 0.621, 16.01], [-10.039, -5.763, 16.035], [-5.776, -4.044, 16.065], [-6.348, -8.604, 15.993], [-8.716, -5.947, 13.795], [-7.66, 3.202, 13.795], [-5.018, -8.692, 13.795], [-8.188, -1.372, 13.795], [-3.962, 0.458, 13.795], [-1.321, -11.437, 13.795], [-4.49, -4.117, 13.795], [-0.264, -2.287, 13.795], [-11.886, 1.372, 13.795], [-11.369, -5.641, 13.835], [-10.312, 3.509, 13.835], [-7.671, -8.386, 13.835], [-10.841, -1.066, 13.835], [-6.614, 0.764, 13.835], [-3.973, -11.131, 13.835], [-7.143, -3.811, 13.835], [-2.917, -1.981, 13.835], [-3.445, -6.556, 13.835], [-1.309, 0.151, 13.835], [-1.838, -4.424, 13.835], [-8.705, 5.641, 13.835], [-2.366, -8.998, 13.835], [-9.233, 1.066, 13.835], [-5.007, 2.896, 13.835], [-9.761, -3.509, 13.835], [-5.535, -1.679, 13.835], [-6.064, -6.254, 13.835], [-8.452, -3.66, 11.57], [-7.396, 5.49, 11.57], [-4.754, -6.405, 11.57], [-7.924, 0.915, 11.57], [-3.698, 2.745, 11.57], [-1.056, -9.15, 11.57], [-4.226, -1.83, 11.57], [0.0, 0.0, 11.57], [-0.528, -4.575, 11.57], [-11.105, -3.354, 11.561], [-10.048, 5.796, 11.561], [-7.407, -6.098, 11.561], [-10.576, 1.221, 11.561], [-6.35, 3.051, 11.561], [-3.709, -8.843, 11.561], [-6.879, -1.524, 11.561], [-2.653, 0.306, 11.561], [-3.181, -4.268, 11.561], [-2.63, -11.286, 11.561], [-1.574, -2.136, 11.561], [-10.026, -5.796, 11.561], [-2.102, -6.711, 11.561], [-8.969, 3.354, 11.561], [-6.328, -8.541, 11.561], [-9.497, -1.221, 11.561], [-5.271, 0.609, 11.561], [-5.8, -3.966, 11.561], [-8.188, -1.372, 9.333], [-8.716, -5.947, 9.333], [-4.49, -4.117, 9.333], [-7.66, 3.202, 9.333], [-5.018, -8.692, 9.333], [-0.792, -6.862, 9.333], [-3.962, 0.458, 9.333], [-1.321, -11.437, 9.333], [-0.264, -2.287, 9.333], [-10.841, -1.066, 9.3], [-11.369, -5.641, 9.3], [-7.143, -3.811, 9.3], [-10.312, 3.509, 9.3], [-7.671, -8.386, 9.3], [-3.445, -6.556, 9.3], [-6.614, 0.764, 9.3], [-3.973, -11.131, 9.3], [-2.917, -1.981, 9.3], [-2.366, -8.998, 9.3], [-1.309, 0.151, 9.3], [-9.761, -3.509, 9.3], [-1.838, -4.424, 9.3], [-8.705, 5.641, 9.3], [-6.064, -6.254, 9.3], [-9.233, 1.066, 9.3], [-5.007, 2.896, 9.3], [-5.535, -1.679, 9.3], [-7.924, 0.915, 7.191], [-8.452, -3.66, 7.191], [-4.226, -1.83, 7.191], [-7.396, 5.49, 7.191], [-4.754, -6.405, 7.191], [-0.528, -4.575, 7.191], [-3.698, 2.745, 7.191], [-1.056, -9.15, 7.191], [0.0, 0.0, 7.191], [-10.576, 1.221, 7.041], [-11.105, -3.354, 7.041], [-6.879, -1.524, 7.041], [-10.048, 5.796, 7.041], [-7.407, -6.098, 7.041], [-3.181, -4.268, 7.041], [-6.35, 3.051, 7.041], [-3.709, -8.843, 7.041], [-2.653, 0.306, 7.041], [-2.102, -6.711, 7.041], [-2.63, -11.286, 7.041], [-9.497, -1.221, 7.041], [-1.574, -2.136, 7.041], [-10.026, -5.796, 7.041], [-5.8, -3.966, 7.041], [-8.969, 3.354, 7.041], [-6.328, -8.541, 7.041], [-5.271, 0.609, 7.041]]}}], "notes_on_the_results": {"notes": ["some of the sheet's atoms lie about a bond's length from the contact's, so mixed states may lie in its gap"]}, "run_times": ["starting structure from the learned potential PET-MAD, 2 runs (165 to 192 atoms): 71 to 122 s each on 16 vCPUs (AMD EPYC, Intel Xeon).", "r²SCAN+rVV10 relaxation in our DFT code, 2 runs (165 to 192 atoms): 1,028 to 1,036 s each on 60 vCPUs (AMD EPYC).", "r²SCAN+rVV10 single point in our DFT code, 2 runs (165 to 192 atoms): 186 to 317 s each on 60 vCPUs (AMD EPYC).", "r²SCAN+rVV10 single points on the whole and its two parts in our DFT code, 2 runs (165 to 192 atoms): 201 to 241 s each on 60 vCPUs (AMD EPYC)."]}